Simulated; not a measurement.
{"material": "amorphous SiO₂/largely crystalline HfO₂ with an oxide layer of 50% Pr and 50% Ti, at 3.6×10¹⁴ cations/cm²", "family": "thinner and thicker dipole layers between amorphous silica and largely crystalline hafnia", "design": {"dopant": "Pr", "codopant": "Ti", "share": 50, "cations": 4}, "added_cations_1e14_per_cm2": {"Pr": 1.81, "Ti": 1.81}, "method": "Learned potentials made this structure. NEP89 quenched the two films, and PET-MAD relaxed them, and then, with every mass set to 25 u, melted the middle of the stack at 5000 K, held it at 3200 K for 4.5 ps, cooled it to 1400 K in 9 ps and then to 100 K, and relaxed it. r²SCAN in our DFT code at 500 eV (PAW, Γ point, dipole correction) then relaxed it for up to 12 steps, towards 0.12 eV/Å. Atoms tagged 0 stayed where the potentials put them, and those tagged 2 moved as one body. The undoped stacks' and crystalline oxides' values were calculated beforehand in our DFT code, with the same PAW files. A threshold shift is the vacuum step of a blank, which is the same stack with a layer of HfO₂, less this stack's. The learned potential is poor for open 4f shells, so it melted La in place of Pr, and only the DFT relaxation tells the two apart. There Pr is trivalent, with its 4f electrons held in the core, so their levels are left out of the gap. The blank's layer has as many cations as this one. What HSE06 adds to the blank is taken from a blank with eight. No cell was tested for whether bonds still join the silica to the hafnia.", "check_against_measurements": "At this dose the method failed its check. With La, Al and Y, mean shifts from the blank were 0.165 V off, where predicting no shift gives 0.166, though the three came out in the measured order. From the stack with no layer, which wasn't the check's zero, they were 0.05 V off. The measured values were interpolated or scaled from other doses, and the other elements and quantities are unchecked at this one. No measured shift was compared for Pr. Measured with Ti alone, in other stacks: about +0.25 V for 1 nm of its oxide (Maeng et al., Applied Physics Letters 96, 082905, 2010).", "limits": "There is no silicon channel, gate metal or fixed charge, and the layer was put at the interface by hand. The potentials have no explicit long-range electrostatics. PET-MAD's energies favour large dipoles more than r²SCAN's do, so it probably exaggerates differences between layers. The slab's free faces can set its gap. The melt's height is fixed by an assumed volume for each oxide, which the added thickness mostly repeats.", "note": "This is one small glass. Its step scatters from glass to glass by 0.6 to 1.2 V, depending on the layer, so only the mean of many is a prediction. A state's shares are as our DFT code divides it among the atoms, and another division would give other shares.", "caution": "Some of these results are doubtful; see the notes after them.", "zero_of_the_shifts": "The blank only adds HfO₂ to HfO₂, which should shift nothing, yet its vacuum step lies 0.21 ± 0.05 V from that of the stack with no layer, for an unknown cause. So the zero of these shifts is unsure by about that much, and those from the blank were mostly more negative than the measured ones.", "threshold_shift_of_all_cells_V": {"mean": -0.266, "standard_error": 0.067, "cells": 128, "mean_from_the_stack_with_no_layer": -0.053}, "r2SCAN": {"vacuum_step_hafnia_less_silica_eV": -1.564, "slab_gap_eV": 3.566, "highest_filled_state_shares": {"O": 0.95, "Si": 0.01, "Hf": 0.02, "Pr": 0.01, "Ti": 0.01}, "lowest_empty_state_shares": {"O": 0.22, "Si": 0.0, "Hf": 0.06, "Pr": 0.0, "Ti": 0.72}, "threshold_shift_V": 0.803, "largest_force_left_eV_per_angstrom": 0.066, "dopants": {"Pr": {"effective_coordination_number": 4.31, "oxygen_bond_angstrom": 2.345, "share_of_its_oxygens_on_Si": 1.0, "share_of_its_oxygens_on_Hf": 0.11}, "Ti": {"effective_coordination_number": 4.29, "oxygen_bond_angstrom": 1.849, "share_of_its_oxygens_on_Si": 0.3, "share_of_its_oxygens_on_Hf": 0.7}}, "Si_O_Si_bridges": 42, "oxygens_on_one_Si": 13, "O_O_bonds": 0}, "structure_from_the_learned_potentials": {"cell_angstrom": [10.5, 10.5, 28.0], "elements": "O Si O O O Si Si Si Si O O Si O O Si O O Si O O O Si O O O O O Si Si Si O O O O O Si O Si O Si O O O Si Si O O O Si Si O O Si O Si O O O O O O Si O O Si O O O O O O Si Hf O O Hf O Hf O Hf O O Hf O Hf O O O O O Hf Hf Hf O O Hf O O O Hf O Hf O Hf O O O O Hf Hf Hf Hf O Hf O O O Hf O O O O O Hf O Hf O O O O Hf O O O O Hf O O O O O Hf O O Pr O O O Ti O O Pr O Ti O", "tags": "00010110100001111010110111100011010001011100000110011110100001100101011122221121112222111111222122112222111122111222211221212211111221112122221111111111111", "positions_angstrom": [[9.705, 2.914, 5.398], [5.353, 4.503, 6.808], [2.316, 9.972, 5.922], [5.044, 4.332, 10.816], [0.91, 6.389, 7.738], [1.489, 7.115, 13.897], [4.392, 10.263, 13.95], [0.956, 6.766, 6.139], [9.449, 3.747, 13.772], [6.154, 0.969, 8.004], [7.594, 1.298, 5.836], [10.492, 2.656, 8.548], [0.578, 3.699, 7.452], [7.939, 7.918, 14.187], [3.538, 4.89, 10.948], [1.52, 7.311, 10.131], [2.149, 10.236, 10.393], [9.18, 1.547, 6.174], [5.482, 9.783, 9.847], [6.654, 5.392, 6.429], [2.237, 8.229, 12.839], [3.192, 0.615, 11.289], [1.204, 1.643, 8.926], [2.526, 1.518, 12.409], [0.119, 7.692, 14.491], [4.786, 8.823, 16.952], [9.397, 4.501, 12.309], [7.882, 5.614, 7.435], [3.874, 9.891, 6.459], [2.011, 6.292, 8.924], [2.733, 3.642, 14.954], [6.57, 6.34, 10.163], [5.508, 2.968, 6.292], [0.346, 2.904, 13.652], [10.183, 0.298, 5.825], [0.75, 9.684, 6.388], [4.953, 0.424, 5.756], [8.051, 6.955, 9.71], [9.308, 1.839, 7.773], [2.115, 7.126, 11.632], [10.015, 10.378, 10.229], [2.87, 4.108, 12.152], [0.666, 5.363, 5.316], [6.073, 1.426, 6.438], [3.725, 6.947, 6.621], [9.153, 5.271, 6.59], [5.13, 4.514, 8.43], [2.472, 4.916, 9.678], [8.992, 4.389, 10.767], [10.303, 4.247, 6.131], [4.221, 5.457, 6.164], [9.925, 3.374, 9.89], [0.912, 0.079, 9.388], [9.66, 9.124, 12.536], [6.289, 4.671, 9.722], [3.804, 10.355, 8.023], [7.618, 0.041, 11.658], [2.442, 7.147, 5.685], [4.506, 8.368, 6.384], [0.769, 9.697, 8.021], [0.193, 8.203, 5.922], [9.39, 8.675, 14.088], [7.693, 0.798, 17.142], [7.91, 7.113, 8.085], [4.909, 0.551, 8.973], [8.144, 2.792, 13.794], [7.689, 4.542, 8.656], [4.192, 1.423, 10.189], [3.37, 6.848, 8.218], [4.111, 10.108, 12.244], [9.191, 5.936, 10.222], [8.918, 9.701, 11.224], [0.93, 6.538, 22.246], [0.922, 2.536, 20.678], [0.93, 5.062, 20.862], [4.428, 1.284, 22.258], [0.931, 3.821, 17.014], [2.936, 10.093, 16.988], [2.68, 5.388, 22.678], [0.953, 2.57, 18.55], [9.457, 9.907, 15.13], [5.35, 8.907, 14.083], [6.177, 3.948, 21.152], [6.18, 0.136, 22.684], [0.926, 1.281, 22.257], [7.926, 10.315, 20.863], [6.194, 1.186, 19.054], [7.559, 8.853, 16.97], [9.903, 1.271, 18.13], [5.266, 1.099, 14.002], [6.241, 4.949, 17.227], [4.382, 2.494, 18.495], [7.928, 6.537, 22.248], [4.424, 7.785, 20.67], [0.928, 10.316, 20.856], [9.629, 5.015, 17.04], [2.677, 2.578, 22.632], [7.923, 2.538, 20.672], [9.554, 4.734, 15.045], [9.437, 10.093, 17.097], [6.18, 7.827, 22.626], [7.927, 1.286, 22.256], [4.429, 10.312, 20.869], [2.678, 3.946, 21.156], [9.626, 3.695, 18.979], [2.82, 8.966, 18.921], [0.743, 6.287, 16.841], [1.199, 6.143, 12.572], [6.178, 9.199, 21.154], [9.677, 9.202, 21.142], [6.421, 7.879, 15.494], [2.505, 5.059, 16.404], [0.975, 9.236, 17.097], [4.428, 6.532, 22.253], [2.672, 7.83, 22.623], [9.67, 2.582, 22.634], [7.924, 7.787, 20.663], [0.959, 7.581, 18.345], [2.704, 3.564, 19.111], [9.679, 5.393, 22.676], [4.427, 5.061, 20.863], [2.898, 6.477, 18.062], [9.678, 7.833, 22.613], [4.436, 7.627, 18.59], [4.424, 2.534, 20.673], [2.676, 9.198, 21.148], [6.085, 6.404, 18.652], [4.66, 0.856, 17.185], [9.52, 8.969, 18.855], [8.194, 8.386, 10.448], [7.95, 7.501, 18.558], [9.679, 0.138, 22.674], [6.178, 5.386, 22.676], [6.156, 3.665, 18.977], [4.374, 4.024, 17.119], [7.959, 2.34, 18.523], [2.673, 0.136, 22.677], [6.189, 8.988, 19.092], [7.927, 5.065, 20.86], [0.93, 7.787, 20.659], [6.175, 2.579, 22.627], [9.676, 3.95, 21.157], [9.682, 6.455, 18.716], [7.847, 3.687, 17.044], [6.619, 2.044, 12.473], [3.648, 6.519, 11.362], [7.916, 6.279, 16.866], [7.397, 3.869, 10.827], [6.166, 10.399, 17.766], [2.372, 1.264, 17.946], [3.158, 10.203, 14.998], [5.788, 8.502, 11.501], [2.489, 6.453, 14.947], [2.112, 3.047, 13.413], [5.492, 6.208, 15.812]]}, "structure_after_r2SCAN": {"cell_angstrom": [10.5, 10.5, 28.0], "elements": "O Si O O O Si Si Si Si O O Si O O Si O O Si O O O Si O O O O O Si Si Si O O O O O Si O Si O Si O O O Si Si O O O Si Si O O Si O Si O O O O O O Si O O Si O O O O O O Si Hf O O Hf O Hf O Hf O O Hf O Hf O O O O O Hf Hf Hf O O Hf O O O Hf O Hf O Hf O O O O Hf Hf Hf Hf O Hf O O O Hf O O O O O Hf O Hf O O O O Hf O O O O Hf O O O O O Hf O O Pr O O O Ti O O Pr O Ti O", "tags": "00010110100001111010110111100011010001011100000110011110100001100101011122221121112222111111222122112222111122111222211221212211111221112122221111111111111", "positions_angstrom": [[9.705, 2.914, 5.398], [5.353, 4.503, 6.808], [2.316, 9.972, 5.922], [5.03, 4.337, 10.809], [0.91, 6.389, 7.738], [1.432, 7.098, 13.817], [4.371, 10.241, 13.784], [0.956, 6.766, 6.139], [9.457, 3.721, 13.704], [6.154, 0.969, 8.004], [7.594, 1.298, 5.836], [10.492, 2.656, 8.548], [0.578, 3.699, 7.452], [7.906, 7.936, 13.916], [3.522, 4.889, 10.93], [1.523, 7.34, 10.094], [2.104, 10.21, 10.365], [9.18, 1.547, 6.174], [5.508, 9.801, 9.816], [6.654, 5.392, 6.429], [2.181, 8.232, 12.798], [3.169, 0.584, 11.223], [1.204, 1.643, 8.926], [2.521, 1.468, 12.363], [0.052, 7.657, 14.407], [4.801, 8.819, 16.702], [9.406, 4.458, 12.249], [7.882, 5.614, 7.435], [3.874, 9.891, 6.459], [2.011, 6.292, 8.924], [2.771, 3.58, 14.848], [6.557, 6.346, 10.165], [5.508, 2.968, 6.292], [0.329, 2.837, 13.613], [10.183, 0.298, 5.825], [0.75, 9.684, 6.388], [4.953, 0.424, 5.756], [8.037, 6.962, 9.7], [9.308, 1.839, 7.773], [2.097, 7.136, 11.591], [9.954, 10.433, 10.143], [2.823, 4.09, 12.098], [0.666, 5.363, 5.316], [6.073, 1.426, 6.438], [3.725, 6.947, 6.621], [9.153, 5.271, 6.59], [5.13, 4.514, 8.43], [2.457, 4.912, 9.662], [8.972, 4.388, 10.723], [10.303, 4.247, 6.131], [4.221, 5.457, 6.164], [9.92, 3.376, 9.875], [0.886, 0.087, 9.364], [9.751, 9.077, 12.369], [6.271, 4.676, 9.716], [3.804, 10.355, 8.023], [7.64, 0.035, 11.666], [2.442, 7.147, 5.685], [4.506, 8.368, 6.384], [0.769, 9.697, 8.021], [0.193, 8.203, 5.922], [9.379, 8.657, 13.896], [7.688, 0.833, 16.89], [7.91, 7.113, 8.085], [4.909, 0.551, 8.973], [8.152, 2.787, 13.801], [7.689, 4.542, 8.656], [4.161, 1.428, 10.163], [3.37, 6.848, 8.218], [4.07, 10.029, 12.123], [9.17, 5.949, 10.225], [8.912, 9.706, 11.147], [0.935, 6.571, 21.98], [0.926, 2.569, 20.412], [0.934, 5.094, 20.596], [4.432, 1.317, 21.992], [0.909, 3.814, 16.775], [2.934, 10.108, 16.784], [2.684, 5.42, 22.412], [0.954, 2.576, 18.302], [9.414, 9.928, 14.889], [5.338, 8.891, 13.905], [6.182, 3.98, 20.886], [6.184, 0.168, 22.419], [0.931, 1.314, 21.992], [7.93, 10.347, 20.598], [6.198, 1.222, 18.804], [7.582, 8.88, 16.728], [9.896, 1.307, 17.872], [5.238, 1.074, 13.852], [6.264, 4.967, 16.953], [4.384, 2.524, 18.243], [7.933, 6.57, 21.983], [4.429, 7.818, 20.405], [0.932, 10.349, 20.591], [9.641, 5.046, 16.871], [2.681, 2.61, 22.367], [7.928, 2.57, 20.407], [9.594, 4.79, 14.893], [9.443, 10.126, 16.848], [6.185, 7.86, 22.36], [7.932, 1.318, 21.991], [4.434, 10.345, 20.604], [2.682, 3.978, 20.891], [9.625, 3.727, 18.729], [2.827, 8.991, 18.669], [0.763, 6.29, 16.683], [1.161, 6.134, 12.489], [6.182, 9.232, 20.888], [9.682, 9.234, 20.877], [6.437, 7.872, 15.286], [2.505, 5.033, 16.256], [0.968, 9.268, 16.868], [4.433, 6.565, 21.987], [2.676, 7.863, 22.358], [9.675, 2.614, 22.368], [7.928, 7.82, 20.398], [0.958, 7.622, 18.127], [2.705, 3.618, 18.831], [9.684, 5.425, 22.41], [4.432, 5.094, 20.597], [2.912, 6.49, 17.872], [9.683, 7.865, 22.348], [4.444, 7.644, 18.346], [4.429, 2.566, 20.407], [2.681, 9.231, 20.883], [6.081, 6.436, 18.37], [4.651, 0.869, 16.96], [9.521, 9.009, 18.607], [8.148, 8.404, 10.411], [7.95, 7.538, 18.316], [9.684, 0.17, 22.408], [6.183, 5.418, 22.411], [6.172, 3.695, 18.718], [4.403, 4.053, 16.89], [7.96, 2.37, 18.26], [2.678, 0.168, 22.411], [6.197, 9.016, 18.835], [7.932, 5.097, 20.595], [0.935, 7.819, 20.394], [6.18, 2.611, 22.362], [9.681, 3.982, 20.891], [9.676, 6.503, 18.518], [7.858, 3.706, 16.789], [6.681, 2.022, 12.411], [3.633, 6.519, 11.348], [7.93, 6.315, 16.64], [7.376, 3.858, 10.81], [6.174, 10.432, 17.515], [2.382, 1.286, 17.73], [3.13, 10.181, 14.813], [5.802, 8.458, 11.467], [2.478, 6.43, 14.822], [2.092, 2.994, 13.333], [5.555, 6.166, 15.483]]}, "notes_on_the_results": {"known_limit": "Where our DFT code holds a lanthanide's 4f shell in the core, it uses pslibrary's PAW files with an added f projector. That projector was set by agreement with VASP, so a repeat in VASP isn't wholly independent. "}, "run_times": ["melt and quench of 2 cells with the learned potential PET-MAD, 64 runs (155 atoms): 2,982 to 7,378 s each on 4 vCPUs (AMD EPYC, Intel Xeon).", "r²SCAN relaxation in our DFT code, 128 runs (155 atoms): 131 to 1,157 s each on 16 vCPUs (AMD EPYC, Intel Xeon).", "HSE06 single point in our DFT code, 4 runs (155 atoms): 582 to 663 s each on 16 vCPUs (AMD EPYC)."]}